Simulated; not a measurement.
{"molecule": "BMe2", "what": "The cross section and rate for the ionisation of dimethylboron by electrons, with its polarisability, in the gas", "formula": "C2H6B", "ligands": {"Me": "methyl"}, "about": "Each species is calculated as one molecule in vacuum, in its lowest form found. Molecules are chosen to fill series, and some have never been made.", "series": ["The ions of MMe2, in the gas", "The ions of BMeX, in the gas", "The ions of BX2, in the gas", "The ions of BH₂₋ₙMeₙ, in the gas", "The ions of BMeₙ, in the gas", "The ions of BMe₂₋ₙEtₙ, in the gas", "The ions of BMe₂₋ₙFₙ, in the gas", "The ions of BMe₂₋ₙClₙ, in the gas", "The ions of BMe₂₋ₙBrₙ, in the gas", "The ions of BMe₂₋ₙIₙ, in the gas", "The ions of BMe₂₋ₙ(NH2)ₙ, in the gas", "The ions of BMe₂₋ₙ(NMe2)ₙ, in the gas", "The ions of BMe₂₋ₙ(OH)ₙ, in the gas", "The ions of BMe₂₋ₙ(OMe)ₙ, in the gas", "The ions of BMe₂₋ₙ(OEt)ₙ, in the gas", "The ions of BMe₂₋ₙ(OiPr)ₙ, in the gas"], "method": {"structure": "The lowest form found of the neutral, a doublet, from starts that the learned potential OrbMol-v2 proposed. It was relaxed in ωB97X-D3(BJ), in PySCF.", "cross_section": "The binary-encounter-Bethe (BEB) model of Kim and Rudd (Phys. Rev. A 50, 3954), a formula with no fitted constant, on the binding and kinetic energies of Hartree–Fock orbitals from PySCF 2.15.1. Those are in def2-TZVP. The level with the largest share (100%) of the orbital that ωB97X-D3(BJ)'s ion lacks is moved to ωB97M-V's vertical ionisation energy, as is any that lies above that, and the others keep Hartree–Fock's energies, which are often too deep. The rates depend strongly on those levels, so they're rougher than the peak. It's the total over all the ions that a collision gives, but leaves out excitation followed by autoionisation. Orbitals of like energies are listed together.", "on_G₀W₀'s_levels": "The same sum, on ωB97X-D3(BJ)'s orbitals in that basis, with their binding energies from PySCF's G₀W₀ (density-fitted, by analytic continuation), and with no level moved. Each estimates a band of the photoelectron spectrum, without spin–orbit coupling, though beyond about 20 eV a real band often breaks up into satellites. Levels that DFT puts deeper than 40 eV only keep DFT's energies, and are marked so. A level's make-up is Löwdin's, in the free atoms' orbitals. Each spin has levels of its own, which only roughly stand for the ion's multiplets.", "dipole_and_polarisability": "ωB97M-V without its VV10 term, in PySCF, with all electrons in x2c-TZVPPall and diffuse functions. The polarisability is the electronic part alone, from the dipole in small static fields."}, "checks_against_measurements": ["On 13 measured peak cross sections of main-group molecules (etchants, CO2 and halides of Si, Ga, Ge and Sn), BEB on Hartree–Fock's levels is off by a mean of 1.54 Å² (20.6%), and it misses the limits that were set beforehand (20% in values, 50% in their differences, and 85% of those with the right sign). Its mean signed error is -9.8%, and its largest is 3.71 Å². Its differences between related molecules are 38% off, and 10 of the 11 that are clearly not zero have the right sign. On those 13, BEB on G₀W₀'s levels is off by 22.7%, and misses the limits too. On 7 more (alcohols, oxides of nitrogen and C2H2), which are too few to judge, the two are off by 12.5% and 20.6%, or 16.1% and 19.5% with a rough value for SiMe4.", "The rates, and the cross sections away from the peak, aren't checked.", "On 240 measured photoelectron bands up to 20 eV, of 50 small closed-shell molecules with no metal (matched in order), G₀W₀ is off by a mean of 0.24 eV (1.6%) and at most 1.0 eV, which passes the limit of 3% that was set beforehand. On 58 measured first bands of closed shells, many with heavy atoms, G₀W₀ is off by a mean of 0.15 eV (1.3%) and at most 0.5 eV, which passes the limit of 3% that was set beforehand. Radicals' aren't checked.", "On 16 measured polarisabilities (of hydrides, halides, three metallocenes and OsO4), ωB97M-V is off by a mean of 0.31 Å³ (3.6%), which passes the limit of 6% that was set beforehand, as do its trends. It had no case like this one, so this counts as unchecked."], "vertical_ionisation_energy_eV": {"ωB97M-V": 7.14, "PBE0-D3(BJ)": 7.35, "r²SCAN-D4": 7.39, "B2GP-PLYP-D3(BJ)": 7.27, "CCSD(T)": 7.3}, "Hartree–Fock_orbitals_[binding_eV,kinetic_eV,electrons]": [[8.2, 25.0, 1, "moved to the ionisation energy"], [12.7, 32.5, 1], [12.9, 32.3, 1], [14.6, 26.3, 3], [15.0, 26.3, 2], [15.3, 24.3, 2], [15.7, 23.8, 1], [16.0, 29.3, 1], [16.8, 31.4, 1], [25.3, 34.1, 2], [26.3, 32.9, 2], [206.8, 296.8, 2], [304.8, 435.8, 4]], "BEB_cross_section_Å²": {"8 eV": 0.149, "10 eV": 0.495, "12 eV": 0.785, "15 eV": 1.31, "20 eV": 3.18, "30 eV": 5.8, "50 eV": 7.86, "70 eV": 8.2, "100 eV": 7.86, "200 eV": 6.09, "500 eV": 3.51, "1000 eV": 2.11}, "its_peak": {"eV": 70, "Å²": 8.2}, "BEB_rate_coefficient_for_Maxwellian_electrons_m³_per_s": {"kT = 2 eV": {"value": 5.2e-16, "with_the_methods'_highest_and_lowest_ionisation_energies": [4.4e-16, 5.2e-16]}, "kT = 3 eV": {"value": 2.7e-15, "with_the_methods'_highest_and_lowest_ionisation_energies": [2.4e-15, 2.7e-15]}, "kT = 5 eV": {"value": 1.3e-14, "with_the_methods'_highest_and_lowest_ionisation_energies": [1.2e-14, 1.3e-14]}, "kT = 10 eV": {"value": 6e-14, "with_the_methods'_highest_and_lowest_ionisation_energies": [5.9e-14, 6e-14]}}, "on_G₀W₀'s_levels": {"G₀W₀_levels_[binding_eV,kinetic_eV,electrons,make-up]": [[7.5, 25.2, 1, "62% B 2p"], [12.0, 33.2, 1, "64% C 2p"], [12.2, 33.1, 1, "64% C 2p"], [14.0, 26.9, 3, "59% C 2p, 37% H 1s"], [14.3, 26.8, 2, "59% C 2p, 32% H 1s"], [14.8, 24.6, 3, "57% C 2p, 32% H 1s"], [15.1, 30.1, 1, "61% C 2p"], [15.5, 31.9, 1, "59% C 2p, 23% B 2s"], [22.5, 35.0, 2, "50% C 2s, 34% H 1s"], [23.3, 33.6, 2, "50% C 2s, 32% H 1s"], [186.6, 296.3, 2, "99% B 1s", "DFT's"], [279.0, 435.4, 4, "99% C 1s", "DFT's"]], "BEB_cross_section_Å²": {"8 eV": 0.0772, "10 eV": 0.389, "12 eV": 0.66, "15 eV": 1.36, "20 eV": 3.45, "30 eV": 6.3, "50 eV": 8.43, "70 eV": 8.75, "100 eV": 8.37, "200 eV": 6.46, "500 eV": 3.71, "1000 eV": 2.23}, "its_peak": {"eV": 68, "Å²": 8.75}, "BEB_rate_coefficient_for_Maxwellian_electrons_m³_per_s": {"kT = 2 eV": 4.3e-16, "kT = 3 eV": 2.5e-15, "kT = 5 eV": 1.3e-14, "kT = 10 eV": 6.4e-14}, "agreement": "Its first level, at 7.49 eV, is 5% above ωB97M-V's vertical ionisation energy. Its peak is 7% above that on Hartree–Fock's levels, and its rate at kT = 3 eV is 6% below theirs."}, "in_ωB97M-V": {"dipole_moment_D": 1.09, "mean_polarisability_Å³": 7.07}, "atoms_in_ωB97X-D3(BJ)_Å": "B 0.000 0.000 0.000; C -0.596 -1.398 -0.329; H -1.688 -1.274 -0.255; H -0.324 -2.191 0.370; H -0.385 -1.725 -1.356; C 0.288 1.181 -0.969; H -0.377 1.193 -1.842; H 1.305 1.003 -1.350; H 0.296 2.168 -0.503", "run_times": ["ωB97X-D3(BJ) relaxations of a neutral species, with its vibrations, and its single points in four functionals and with spin–orbit coupling, and its ions at that structure, its Hartree–Fock orbitals and its dipole in small fields, in PySCF (9 atoms): 290 s on 4 vCPUs (AMD EPYC).", "ωB97X-D3(BJ) single points of a neutral and its cation, with the neutral's Hartree–Fock orbitals and G0W0 levels, in PySCF (9 atoms): 16 s on 4 vCPUs (AMD EPYC)."]}